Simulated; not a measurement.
{"formula": "NpCu5Al7", "space_group": "Imm2", "property": "electric field gradients and quadrupole couplings", "method": {"name": "r²SCAN", "program": "dft", "known_error": "In our tests on 74 crystals, none a known magnet or with a U, 83 quadrupole couplings lay typically 10% from the measured ones, but small ones can be far off, and in four salts with nearly degenerate d orbitals Fe's Mössbauer splittings were mostly 1.6 to 3 times too large."}, "notes": ["The gradients are for atoms at rest. Vzz is the tensor's principal value of largest size. A coupling is the size of eQVzz/h, for the isotope's tabulated quadrupole moment Q (Stone, IAEA, INDC(NDS)-0833, 2021). A site's number counts its element's sites in the structure's order.", "Spin–orbit coupling is left out, which can move the gradients at and beside Np. In our tests it moved some heavy elements' by next to nothing, and Bi's in Bi₂Se₃ by over half.", "The gradients are those of the magnetic state, whose order, uneven filling of the orbitals or slight distortion can give a site a gradient or an asymmetry that the structure's symmetry forbids. Where it makes a site's atoms differ, the largest is given. An NQR line leaves out the hyperfine field of that order, which would split it.", "The remaining notes are on the crystal's structure and ground state.", "A partly filled 5f shell has several states in r²SCAN, and a calculation can end in one that is up to 0.1 eV per atom above the lowest, with another gap and another ranking of the magnetic orders. In our tests, r²SCAN's volumes for metals with moments on uranium, plutonium or americium ran from 6% too small to 15% too large.", "The ground state's moments on neptunium are the spins alone, without the orbital moments that spin–orbit coupling brings. The real moments on neptunium, and their order, may be quite different, and in many such metals they vanish.", "DFT can miss strong correlation in the 5f bands of neptunium, so the real states at the Fermi level may be quite different.", "r²SCAN can give a metal moments that are too large, or that the real one lacks, and can choose the wrong order."], "caution": "Some of these results are doubtful; see the notes after them.", "values": {"sites": {"Np": {"Vzz_1e21_V_per_m2": null}, "Cu1": {"Vzz_1e21_V_per_m2": 2.9, "asymmetry": 0.4, "Vzz_axis": "along c", "isotope": "63Cu", "quadrupole_coupling_size_MHz": 15.4, "highest_NQR_line_MHz": 7.92}, "Cu2": {"Vzz_1e21_V_per_m2": 2.87, "asymmetry": 0.55, "Vzz_axis": "at 49° to its shortest bond (to Al)", "isotope": "63Cu", "quadrupole_coupling_size_MHz": 15.3, "highest_NQR_line_MHz": 8.01}, "Al1": {"Vzz_1e21_V_per_m2": 1.84, "asymmetry": 0.86, "isotope": "27Al", "quadrupole_coupling_size_MHz": 6.53, "highest_NQR_line_MHz": 1.77}, "Al2": {"Vzz_1e21_V_per_m2": -1.38, "asymmetry": 0.73, "isotope": "27Al", "quadrupole_coupling_size_MHz": 4.88, "highest_NQR_line_MHz": 1.35}, "Al3": {"Vzz_1e21_V_per_m2": 1.36, "asymmetry": 0.18, "isotope": "27Al", "quadrupole_coupling_size_MHz": 4.81, "highest_NQR_line_MHz": 1.43}, "Al4": {"Vzz_1e21_V_per_m2": 1.81, "asymmetry": 0.0, "isotope": "27Al", "quadrupole_coupling_size_MHz": 6.41, "highest_NQR_line_MHz": 1.92}, "Al5": {"Vzz_1e21_V_per_m2": 1.84, "asymmetry": 0.46, "isotope": "27Al", "quadrupole_coupling_size_MHz": 6.51, "highest_NQR_line_MHz": 1.88}}}, "structure": {"cell": {"a": 5.035, "b": 8.725, "c": 8.702}, "sites": [["Np", "2a", 0, 0, 0], ["Cu", "2b", 0, 0.5, 0.2716], ["Cu", "8e", 0.2488, 0.2518, 0.7487], ["Al", "2a", 0, 0, 0.351], ["Al", "2a", 0, 0, 0.6539], ["Al", "2b", 0, 0.5, 0.725], ["Al", "4d", 0, 0.2906, 0.4935], ["Al", "4d", 0, 0.3477, 0.0072]], "relaxed_in": "r²SCAN", "starting_structure": "a calculated one from the Alexandria database"}, "ground_state": {"method": "r²SCAN", "program": "dft", "energy_above_hull_meV_per_atom": 0, "magnetic_order": "antiferromagnetic"}, "notes_on_the_results": {"notes": ["In 10²¹ V/m², Vzz comes out as −0.78 (asymmetry 0.75) at Np. That isn't given as a value, since the f shell may be partly filled, and this calculation can't be relied on for which of its orbitals are filled.", "By Löwdin's projections, Cu1's d orbitals hold 9.71 electrons, and dxy + dx²−y² − (dxz + dyz)/2 − dz² is +0.01, with z along the axis of Vzz; Cu2's d orbitals hold 9.70 electrons, and dxy + dx²−y² − (dxz + dyz)/2 − dz² is +0.02, with z along the axis of Vzz. These counts move charge from anions to cations, so they compare only between sites with like neighbours, and to about 0.03 electron. A positive imbalance makes Vzz more positive, but uneven p orbitals, which aren't counted, often outweigh it.", "At Al1, Al2, Al3, Al4 and Al5, a coarser mesh of k-points may change the gradient by up to a quarter, or by 0.04 × 10²¹ V/m² where it is small.", "Where the asymmetry is near 1, Vzz's sign and axis say little."]}, "run_times": {"this_property": ["r²SCAN single point with electric field gradients, 2 runs (26 atoms, spin-polarised): 57 s (128 k-points) and 1.8 min (250 k-points) on 16 vCPUs (Intel Xeon).", "r²SCAN single point (26 atoms, 250 k-points, spin-polarised): 1.7 min on 16 vCPUs (Intel Xeon).", "Together these used 70 vCPU-minutes."]}}